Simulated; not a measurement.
{"film": "amorphous In–Ga–Zn oxide (In:Ga:Zn = 1:3:6)", "defect": "one added F", "series": "Added F atoms in amorphous In–Ga–Zn oxide (In:Ga:Zn = 1:3:6), from site to site", "method": "Plane-wave PAW DFT in our DFT code, at the one k-point (¼, ¼, ¼) and at the film's own fixed lattice. r²SCAN found the structures, with the middle of a smooth cutoff at 330 eV in the searches and then at 540 eV. HSE06, DD-PBE0 and HISS are single points at those structures, at 510 eV. DD-PBE0 has 1/ε∞ = 0.288 of exact exchange, by the film's calculated ε∞, and HISS is a double range-separated hybrid. An even number of electrons was relaxed without spin, and then tested for a lower magnetic state in r²SCAN, but not in the hybrids. \"HSE06, relaxed\" is no single point, but has each structure converged again in HSE06. At each charge DFT relaxed starting structures about the site. Where a first round of those gave a form of the wanted sort, with an even number of electrons, a learned potential proposed more. The lowest form of that sort was taken, which needn't be the lowest in the cell. Where hops were searched, it then settled, step by step, into any lower minimum that it reaches with its charge kept, either over less than 0.2 eV or, if that minimum is no hop away, by a way no higher than its lowest hop. The film wasn't annealed about it. Only the ion F⁻ was searched, between the film's atoms or in the place of an O that it pushes out. The first starts lay within about 3.5 Å of the chosen O, and were followed wherever they relaxed to. A formation energy has the Fermi level at the same method's conduction edge, counts F from ½F₂ at rest, and has Kumagai and Oba's correction for a charge's images. The edges are from a 2×2×2 mesh through Γ. Electrons that spread over more than a quarter of the atoms are the band's, and give no value. Atoms' charges and spins, lengths and harmonic wavenumbers are r²SCAN's, the last with all but the defect's own atoms held. A free energy adds the ideal gases, those atoms' modes and an O₂'s spin states, less the chosen O's three modes for each O of the film that those atoms include or replace, and no other change in the film's vibrations or edges. To see whether the glass itself had relaxed, each of r²SCAN's forms was undone and relaxed, which can miss a gain. A form one hop away wasn't, and may include one. It's the end of a hop that was recorded, and others may end lower. In, Ga and Zn count as bonded to O, F or N within 2.65, 2.35 and 2.5 Å, and to Cl within 0.35 more. Two anions are bonded within 2.1 Å, or 2.3 with Cl. A metal's count of O leaves out an added O₂. Its bond to O is broken or made if it passes that length by 0.15 Å on both sides. Coordinates are in Å from the middle of the defect's anions, or from the O that has most of a lone hole, as are a form's distances to the chosen site and to other forms. The film's change leaves out any atom that is added or taken out, with its bonds.", "film's_making": "The film is modelled by 8 cubic, periodic and stoichiometric cells of 154 atoms, with no surface and no hydrogen of their own. A learned potential cooled each from a melt, at 10 K/ps from 1,900 to 700 K, at no pressure. r²SCAN relaxed the cells to zero pressure, though a cube keeps a shear stress of about 1 GPa, and aged them: it put a vacancy (neutral, and +2) or a proton at each O, or a hydride beside each metal atom, relaxed, undid that and relaxed again, and kept any form that was over 0.04 eV lower with no O–O or metal–metal bond. A wider search can still find lower ones. A sputtered or ALD film isn't made so, and its structure may differ.", "known_errors": "At 30 sites of ten such defects in three compositions, r²SCAN's search was repeated with up to twice the starts and other random shakes. Of their 55 forms, 51 kept their energy within 0.05 eV. The other four differed by 0.3 to 0.5 eV (20 to 35% of r²SCAN's mean gap), two each way, so a search can miss a lower form. In cells four times as large, relaxed again in r²SCAN at the lower cutoff and with no new search, 55 formation energies moved by 0.13 eV, and 39 levels by 0.12 (root mean squares; both about 9% of that gap). Those of charged added O, of two holes and of two trapped electrons moved by up to 0.5. At the same structures, 16 r²SCAN levels differed in VASP by 0.04 eV, and 47 formation energies by 0.08 (root mean squares; 3 and 6% of that gap).", "lab_check": "No energy or level of this defect in an amorphous film was compared with a measurement, so those and their trends with composition are unchecked. In crystals, the enthalpies of making ZnF₂ and GaF₃ from their metals' oxides and F₂, with O₂ given off, were compared with measured ones, at 298 K and with r²SCAN's harmonic modes. HSE06's were 2.5% off (0.05 eV for each F; a root mean square), within our bar of 0.2 eV, r²SCAN's and DD-PBE0's 3%, and HISS's 6%. HSE06's gap of amorphous InGaZnO₄ is 21% under measured ones, and DD-PBE0's and HISS's are 8 to 9% over.", "cell": {"atoms": "In7 Ga21 Zn42 O84", "side_Å": 12.36, "film's_density_g/cm³": 5.44}, "site": "cell 5, site 132, an O that was chosen at random, apart from its cell's others", "cell's_gap_eV": {"r²SCAN": 1.35, "HSE06": 2.53, "DD-PBE0": 3.6, "HISS": 3.42, "HSE06, relaxed": 2.58}, "calculated_static_permittivity_in_the_correction": 11.7, "charges": [{"charge": "−1", "starting_structures": "45", "it_is": "a fluoride ion", "its_anions": [{"atom": "F", "its_metals_(and_how_many_O_each_has)": "Zn at 2.00 Å (3 O), Zn at 2.19 Å (4 O), Zn at 2.26 Å (4 O)", "Bader_charge_e": -0.81}], "from_the_chosen_site_Å": 3.77, "film's_change": {"furthest_move": "Zn by 0.35 Å"}, "atoms_within_3.5_Å_xyz": "F 0.00 0.00 0.00; Zn -0.50 0.54 -1.86; Zn -1.97 0.33 0.90; Zn -0.14 -2.13 0.76; O -2.00 -1.63 0.47; Ga 2.48 -0.88 -0.05; O 1.36 -2.25 -0.51; O 2.42 0.47 1.19; O -1.05 2.05 1.56; O -2.09 1.51 -1.39; O -0.74 -1.25 -2.58; O 1.12 2.91 0.04; Zn 1.56 -0.30 2.71; Zn -1.29 3.02 -0.27; O 0.77 1.51 -2.84; Zn -2.29 -1.89 -1.49; O 0.49 -1.93 2.66; O 3.11 0.26 -1.39; Zn 2.82 1.96 -0.24", "its_own_atoms'_wavenumbers_cm⁻¹": [320, 258, 233], "formation_energy_eV": {"r²SCAN": -3.27, "HSE06": -3.27, "DD-PBE0": -3.79, "HISS": -3.95, "HSE06, relaxed": -3.3}, "of_which_the_images'_correction_in_r²SCAN_eV": 0.11, "to_add_for_a_free_energy_eV": {"against": "1 bar of F₂", "100 °C": 0.32, "250 °C": 0.44}}], "note_on_the_runs": "A run of rough relaxations has up to four, with the time of all and the steps of the longest.", "run_times": ["rough r²SCAN relaxations of a search, in our DFT code, 14 runs (154 to 155 atoms): 81 to 1,157 s each on 4 vCPUs (AMD EPYC, Intel Xeon).", "relaxations with a learned potential, and not DFT (155 atoms): 5 s on one shared H100.", "r²SCAN relaxation and single point, in our DFT code (155 atoms): 156 s on 8 vCPUs (AMD EPYC).", "single points in HSE06, DD-PBE0, HISS, with the search for lower states, in our DFT code (155 atoms): 89 s on one H100.", "HSE06 relaxation and single point, in our DFT code (155 atoms): 28 s on one H100.", "r²SCAN force constants by finite differences, in our DFT code, 2 runs (154 to 155 atoms): 179 to 230 s each on 8 vCPUs (AMD EPYC).", "the molecule F₂ in each method, with its modes, in our DFT code (2 atoms): 238 s on 8 vCPUs (AMD EPYC 9755).", "r²SCAN relaxation and single point, in our DFT code (154 atoms): 11 s on one H200.", "single points in HSE06, DD-PBE0, HISS, with the search for lower states, in our DFT code (154 atoms): 50 s on one H200.", "HSE06 relaxation and single point, in our DFT code (154 atoms): 19 s on one H200.", "single points in r²SCAN, HSE06, DD-PBE0, HISS, with the search for lower states, in our DFT code (154 atoms): 94 s on one H200.", "single points in HSE06, with the search for lower states, in our DFT code (154 atoms): 34 s on one H200."]}